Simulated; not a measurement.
{"material": "amorphous SiO₂/largely crystalline HfO₂ with an oxide layer of 75% Y and 25% Ga", "family": "dipole layers between amorphous silica and largely crystalline hafnia", "design": {"dopant": "Ga", "codopant": "Y", "share": 75}, "added_cations_1e14_per_cm2": {"Ga": 1.81, "Y": 5.44}, "method": "Learned potentials made this structure. NEP89 quenched the two films, and PET-MAD relaxed them, and then, with every mass set to 25 u, melted the middle of the stack at 5000 K, held it at 3200 K for 4.5 ps, cooled it to 1400 K in 9 ps and then to 100 K, and relaxed it. r²SCAN at 500 eV (PAW, Γ point, dipole correction) then relaxed it for up to 12 steps, towards 0.12 eV/Å. Atoms tagged 0 stayed where the potentials put them, and those tagged 2 moved as one body. The undoped stacks' and crystalline oxides' values were calculated beforehand in the DFT code, with the same PAW files. A threshold shift is the vacuum step of a blank, which is the same stack with a layer of HfO₂, less this stack's.", "check_against_measurements": "This method missed its check: for six elements, differences between mean shifts were 0.32 V off, where 0.25 was allowed and predicting no change gives 0.44. That supports a large change's direction, and not its size. The other quantities are unchecked. No measured shift was compared for Ga. Measured with Y alone, in other stacks: −0.14 V for 0.1 nm of its oxide, and −0.22 V for 0.7 nm (Zheng et al., IEEE Transactions on Electron Devices, 2022).", "limits": "There is no silicon channel, gate metal or fixed charge, and the layer was put at the interface by hand. The potentials have no explicit long-range electrostatics. PET-MAD's energies favour large dipoles more than r²SCAN's do, so it probably exaggerates differences between layers. The slab's free faces can set its gap. The melt's height is fixed by an assumed volume for each oxide, which the added thickness mostly repeats.", "note": "This is one small glass. Its step scatters from glass to glass by 0.6 to 1.2 V, depending on the layer, so only the mean of many is a prediction. A state's shares are as the DFT code divides it among the atoms, and another division would give other shares.", "zero_of_the_shifts": "The blank only adds HfO₂ to HfO₂, which should shift nothing, yet its vacuum step lies 0.26 ± 0.05 V from that of the stack with no layer, for an unknown cause. So the zero of these shifts is unsure by about that much, and those from the blank were mostly more negative than the measured ones. This layer's mean shift is negative from the blank and positive from the stack with no layer, so the calculation doesn't show which way it moves a threshold.", "threshold_shift_of_all_cells_V": {"mean": -0.229, "standard_error": 0.067, "cells": 128, "mean_from_the_stack_with_no_layer": 0.036}, "r2SCAN": {"vacuum_step_hafnia_less_silica_eV": -2.197, "slab_gap_eV": 3.415, "highest_filled_state_shares": {"O": 0.93, "Si": 0.01, "Hf": 0.0, "Y": 0.06, "Ga": 0.0}, "lowest_empty_state_shares": {"O": 0.39, "Si": 0.0, "Hf": 0.61, "Y": 0.0, "Ga": 0.0}, "threshold_shift_V": 0.626, "largest_force_left_eV_per_angstrom": 0.072, "dopants": {"Ga": {"effective_coordination_number": 4.32, "oxygen_bond_angstrom": 1.886, "share_of_its_oxygens_on_Si": 0.5, "share_of_its_oxygens_on_Hf": 0.38}, "Y": {"effective_coordination_number": 4.72, "oxygen_bond_angstrom": 2.262, "share_of_its_oxygens_on_Si": 0.35, "share_of_its_oxygens_on_Hf": 0.57}}, "Si_O_Si_bridges": 43, "oxygens_on_one_Si": 10, "O_O_bonds": 0}, "structure_from_the_learned_potentials": {"cell_angstrom": [10.5, 10.5, 29.0], "elements": "O Si Si O O Si Si O O Si O O O O O O Si Si O O O O O Si O O O O O Si O O Si Si Si O O O O O Si O Si O O Si O Si O O O O O O Si Si Si O Si O Si O O O O O Si Si Si O O O O O O O Hf O O Hf Hf O Hf O Hf O O Hf O O O Hf O O Hf O Hf O O Hf O O O O Hf O O O Hf Hf O O O Hf O Hf O Hf O O O Hf O Hf O Hf O O O Hf O O Hf O O Hf O Hf O O O Hf O O Y O Y O Y Y O O Y O Y O O Ga O O Ga O O O", "tags": "01110110100100100000110011110000010110001101001101000110001101001101100012212112121121211212222111121122221221122221211121122112121112212211212211111111111111111111", "positions_angstrom": [[3.617, 1.126, 7.331], [0.247, 0.765, 11.516], [7.748, 0.919, 11.773], [7.895, 0.842, 10.149], [2.63, 7.328, 5.504], [5.435, 6.065, 12.628], [3.146, 1.444, 11.384], [6.095, 4.151, 5.741], [10.452, 7.504, 15.462], [1.507, 3.139, 6.127], [9.418, 0.23, 5.958], [1.779, 8.013, 9.972], [2.141, 4.634, 5.888], [0.182, 6.115, 5.95], [6.064, 2.93, 10.1], [10.441, 2.784, 5.794], [6.279, 2.517, 5.931], [1.749, 6.162, 6.28], [7.219, 9.412, 6.809], [8.988, 1.961, 7.881], [0.621, 9.722, 11.489], [9.306, 0.948, 12.337], [2.459, 2.173, 5.23], [8.832, 9.543, 6.91], [5.896, 4.589, 12.145], [4.975, 8.756, 13.424], [7.106, 6.589, 9.933], [0.926, 7.401, 12.587], [9.32, 8.074, 6.514], [2.61, 7.685, 8.6], [4.846, 8.746, 6.271], [6.202, 2.205, 7.53], [6.778, 5.261, 6.731], [9.691, 8.893, 15.073], [9.443, 6.507, 6.886], [10.442, 1.289, 10.005], [6.913, 2.199, 12.32], [1.699, 2.822, 7.722], [9.465, 6.393, 8.517], [7.808, 2.2, 5.479], [0.647, 8.15, 11.151], [4.975, 6.906, 11.274], [3.26, 8.761, 6.047], [9.598, 7.74, 10.714], [5.09, 1.649, 5.215], [9.194, 1.832, 6.256], [2.885, 1.588, 9.798], [5.1, 10.244, 12.784], [9.324, 9.931, 8.409], [9.067, 5.314, 11.089], [3.969, 6.852, 8.913], [2.619, 8.9, 7.525], [6.53, 4.688, 8.231], [6.509, 0.858, 17.783], [5.72, 3.088, 11.667], [3.077, 2.262, 8.358], [6.088, 8.315, 7.177], [6.265, 6.781, 6.687], [8.763, 6.442, 10.008], [1.631, 1.497, 12.063], [3.602, 1.123, 5.7], [4.158, 2.628, 11.882], [8.343, 5.433, 6.387], [1.749, 6.509, 7.888], [6.726, 10.192, 12.264], [8.976, 0.431, 18.835], [5.746, 3.326, 8.608], [9.151, 0.9, 9.107], [5.506, 7.098, 9.744], [5.972, 8.356, 8.81], [3.092, 10.142, 5.197], [4.138, 3.494, 8.458], [1.459, 2.744, 20.031], [0.239, 7.972, 21.779], [0.288, 9.723, 23.734], [9.616, 2.433, 16.534], [1.654, 9.722, 22.259], [4.931, 0.827, 13.923], [1.297, 0.899, 18.109], [6.903, 2.715, 22.278], [0.168, 7.864, 19.696], [5.491, 0.97, 21.789], [4.303, 4.928, 15.589], [4.158, 6.256, 19.715], [9.494, 4.466, 23.37], [1.496, 7.957, 18.171], [8.346, 9.719, 23.799], [0.034, 4.524, 19.667], [9.384, 6.177, 20.109], [8.014, 4.465, 21.991], [5.049, 3.135, 15.731], [6.902, 6.216, 22.277], [3.089, 9.72, 23.794], [8.348, 6.219, 23.799], [1.653, 2.721, 22.257], [6.619, 9.717, 20.028], [5.251, 8.054, 19.722], [3.926, 4.493, 17.869], [4.047, 8.03, 17.831], [6.906, 9.717, 22.273], [1.102, 9.719, 20.079], [3.863, 1.027, 17.958], [5.532, 2.715, 23.75], [5.487, 4.464, 21.791], [1.652, 6.222, 22.259], [2.769, 7.972, 21.975], [6.762, 4.591, 18.278], [8.017, 7.967, 21.986], [9.493, 7.968, 23.369], [5.292, 4.442, 19.611], [6.645, 6.287, 20.202], [5.488, 7.961, 21.791], [8.347, 2.715, 23.803], [9.495, 0.968, 23.368], [5.533, 6.213, 23.75], [2.639, 9.725, 18.17], [0.237, 4.47, 21.778], [5.321, 1.001, 19.593], [9.972, 4.833, 14.296], [9.09, 9.818, 16.29], [0.29, 2.721, 23.735], [2.66, 2.792, 18.226], [6.621, 2.609, 20.07], [4.236, 4.469, 23.372], [5.532, 9.717, 23.74], [2.71, 6.232, 18.243], [1.441, 6.238, 20.085], [2.771, 0.969, 21.973], [9.446, 2.841, 19.73], [4.236, 7.968, 23.372], [4.04, 9.72, 19.756], [5.716, 6.149, 16.09], [0.081, 1.117, 19.724], [2.767, 4.474, 21.975], [0.289, 6.219, 23.736], [7.819, 9.676, 17.86], [0.242, 0.975, 21.777], [4.237, 0.968, 23.37], [9.314, 4.886, 17.916], [9.063, 8.12, 18.522], [8.02, 0.968, 21.983], [7.974, 6.25, 18.665], [3.09, 2.72, 23.786], [3.09, 6.222, 23.791], [0.645, 0.98, 15.964], [3.96, 0.04, 11.642], [8.036, 2.724, 18.081], [2.636, 6.152, 16.126], [1.903, 7.986, 14.689], [4.948, 1.039, 15.97], [6.324, 9.178, 15.818], [6.806, 6.712, 13.277], [0.187, 4.346, 16.142], [4.141, 2.748, 19.736], [9.319, 6.284, 13.015], [8.552, 8.502, 13.982], [1.983, 2.764, 16.257], [5.444, 7.806, 16.638], [1.412, 4.572, 18.17], [4.26, 5.813, 13.731], [6.715, 8.421, 14.026], [6.627, 7.868, 18.132], [2.614, 9.8, 16.168], [0.433, 9.791, 14.503]]}, "structure_after_r2SCAN": {"cell_angstrom": [10.5, 10.5, 29.0], "elements": "O Si Si O O Si Si O O Si O O O O O O Si Si O O O O O Si O O O O O Si O O Si Si Si O O O O O Si O Si O O Si O Si O O O O O O Si Si Si O Si O Si O O O O O Si Si Si O O O O O O O Hf O O Hf Hf O Hf O Hf O O Hf O O O Hf O O Hf O Hf O O Hf O O O O Hf O O O Hf Hf O O O Hf O Hf O Hf O O O Hf O Hf O Hf O O O Hf O O Hf O O Hf O Hf O O O Hf O O Y O Y O Y Y O O Y O Y O O Ga O O Ga O O O", "tags": "01110110100100100000110011110000010110001101001101000110001101001101100012212112121121211212222111121122221221122221211121122112121112212211212211111111111111111111", "positions_angstrom": [[3.617, 1.126, 7.331], [0.256, 0.801, 11.508], [7.777, 0.93, 11.789], [7.901, 0.798, 10.176], [2.63, 7.328, 5.504], [5.584, 6.14, 12.518], [3.172, 1.481, 11.37], [6.095, 4.151, 5.741], [10.774, 7.663, 15.262], [1.507, 3.139, 6.127], [9.418, 0.23, 5.958], [1.794, 8.058, 9.939], [2.141, 4.634, 5.888], [0.182, 6.115, 5.95], [6.088, 2.899, 10.089], [10.441, 2.784, 5.794], [6.279, 2.517, 5.931], [1.749, 6.162, 6.28], [7.219, 9.412, 6.809], [8.988, 1.961, 7.881], [0.567, 9.759, 11.368], [9.322, 0.975, 12.36], [2.459, 2.173, 5.23], [8.832, 9.543, 6.91], [6.008, 4.63, 12.07], [4.963, 8.741, 13.398], [7.109, 6.571, 9.893], [1.047, 7.447, 12.484], [9.32, 8.074, 6.514], [2.61, 7.685, 8.6], [4.846, 8.746, 6.271], [6.202, 2.205, 7.53], [6.778, 5.261, 6.731], [10.031, 9.033, 14.782], [9.443, 6.507, 6.886], [10.418, 1.356, 10.015], [6.898, 2.183, 12.329], [1.699, 2.822, 7.722], [9.465, 6.393, 8.517], [7.808, 2.2, 5.479], [0.659, 8.184, 11.088], [5.004, 6.956, 11.221], [3.26, 8.761, 6.047], [9.616, 7.702, 10.712], [5.09, 1.649, 5.215], [9.194, 1.832, 6.256], [2.872, 1.606, 9.8], [5.012, 10.228, 12.788], [9.324, 9.931, 8.409], [9.071, 5.277, 11.053], [3.969, 6.852, 8.913], [2.619, 8.9, 7.525], [6.53, 4.688, 8.231], [7.061, 1.09, 17.498], [5.749, 3.123, 11.644], [3.077, 2.262, 8.358], [6.088, 8.315, 7.177], [6.265, 6.781, 6.687], [8.758, 6.414, 9.989], [1.66, 1.498, 12.078], [3.602, 1.123, 5.7], [4.181, 2.674, 11.867], [8.343, 5.433, 6.387], [1.749, 6.509, 7.888], [6.752, 10.192, 12.385], [9.498, 0.604, 18.533], [5.746, 3.326, 8.608], [9.151, 0.903, 9.107], [5.514, 7.087, 9.695], [5.972, 8.356, 8.81], [3.092, 10.142, 5.197], [4.138, 3.494, 8.458], [1.956, 2.917, 19.75], [0.731, 8.164, 21.447], [0.78, 9.915, 23.402], [10.3, 2.585, 16.3], [2.145, 9.913, 21.927], [4.728, 0.841, 13.866], [1.842, 1.146, 17.79], [7.394, 2.907, 21.946], [0.629, 8.044, 19.381], [5.983, 1.162, 21.457], [4.669, 4.975, 15.411], [4.665, 6.436, 19.4], [9.986, 4.658, 23.038], [1.963, 8.103, 17.903], [8.838, 9.911, 23.467], [0.511, 4.7, 19.35], [9.863, 6.354, 19.778], [8.506, 4.656, 21.659], [5.719, 3.335, 15.388], [7.394, 6.408, 21.945], [3.581, 9.912, 23.462], [8.84, 6.411, 23.467], [2.145, 2.912, 21.924], [7.132, 9.893, 19.693], [5.737, 8.231, 19.38], [4.437, 4.658, 17.582], [4.488, 8.23, 17.528], [7.397, 9.909, 21.941], [1.608, 9.912, 19.731], [4.405, 1.157, 17.603], [6.024, 2.907, 23.418], [5.979, 4.656, 21.459], [2.144, 6.414, 21.927], [3.26, 8.164, 21.643], [7.285, 4.761, 17.945], [8.509, 8.159, 21.654], [9.984, 8.16, 23.037], [5.82, 4.612, 19.274], [7.152, 6.48, 19.857], [5.98, 8.152, 21.459], [8.839, 2.906, 23.471], [9.986, 1.16, 23.036], [6.025, 6.405, 23.418], [3.082, 9.896, 17.895], [0.729, 4.662, 21.446], [5.84, 1.181, 19.267], [10.331, 4.883, 14.09], [9.433, 9.986, 15.973], [0.781, 2.913, 23.403], [3.159, 2.935, 17.936], [7.113, 2.814, 19.761], [4.727, 4.661, 23.04], [6.024, 9.909, 23.408], [3.166, 6.4, 17.977], [1.918, 6.413, 19.778], [3.263, 1.161, 21.641], [9.936, 3.024, 19.408], [4.728, 8.16, 23.04], [4.547, 9.907, 19.463], [6.006, 6.317, 15.824], [0.589, 1.316, 19.389], [3.258, 4.665, 21.643], [0.78, 6.411, 23.404], [8.299, 9.866, 17.597], [0.734, 1.167, 21.445], [4.729, 1.16, 23.038], [9.844, 5.078, 17.581], [9.525, 8.312, 18.238], [8.511, 1.159, 21.651], [8.47, 6.436, 18.314], [3.582, 2.912, 23.454], [3.582, 6.414, 23.459], [1.286, 1.14, 15.556], [3.994, 0.062, 11.558], [8.607, 2.912, 17.698], [2.914, 6.226, 15.909], [2.251, 8.055, 14.463], [5.558, 1.281, 15.707], [6.645, 9.425, 15.452], [6.966, 6.86, 13.06], [0.787, 4.561, 15.836], [4.645, 2.906, 19.398], [9.484, 6.311, 12.911], [8.844, 8.565, 13.759], [2.677, 3.0, 15.917], [5.851, 8.012, 16.286], [1.937, 4.691, 17.922], [4.418, 5.892, 13.613], [6.971, 8.625, 13.686], [7.088, 8.05, 17.756], [2.82, 9.878, 15.936], [0.765, 9.922, 14.184]]}, "run_times": ["melt and quench of 2 cells with the learned potential PET-MAD, 64 runs (164 atoms): 2,831 to 5,038 s each on 4 vCPUs (AMD EPYC, Intel Xeon).", "r²SCAN relaxation, 128 runs (164 atoms): 103 to 878 s each on 16 vCPUs (AMD EPYC, Intel Xeon).", "HSE06 single point, 4 runs (164 atoms): 434 to 702 s each on 16 vCPUs (AMD EPYC, Intel Xeon)."]}